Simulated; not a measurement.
{"formula": "SrCa2P", "space_group": "R-3m", "property": "optical response and colour of a metal", "method": {"name": "r²SCAN+rVV10", "program": "dft", "known_error": "In our tests on 21 metals, its reflectance near 633 nm missed the measured one by 4 percentage points in the median, but by 19 to 28 in copper, TiN and AuAl₂, and in an earlier test by 38 in VN."}, "notes": ["The spectrum is that of independent particles, without local fields or spin–orbit coupling. The free electrons' damping isn't calculated, but taken as 0.1 eV. The transitions between bands are smeared by 0.1 eV, and their lifetimes, which would smooth peaks and dips, are left out.", "A reflectance is a flat surface's at normal incidence, and the colour is that of its mirror reflection in daylight. They and ε are means over polarisations. The film is free-standing and has that mean ε, and the sunlight is AM1.5G. The sphere is far smaller than the wavelength, and a value for a range is a mean over photon energy. The dip is the lowest clear local minimum from 390 to 750 nm, and its place is only rough.", "These are the figures of the magnetic order that is given, and can change much with that order. The plasma energy and colour can be far off if the moments are false.", "The lowest plasmon is taken as the first energy at which ε₁ rises through zero with an ε₂ under 2, or under 5 if that zero is sharp. The strongest peak of energy loss can lie far higher. Over 8 eV ε₁ often grazes zero, so the plasmon can be many eV wide, and another zero could have counted. Its energy hasn't been tested against measurement."], "caution": "The crystal's structure or ground state is in some doubt; see the notes after the results.", "values": {"unscreened_plasma_energy_of_free_electrons_eV": 1.84, "least_unscreened_plasma_energy_over_polarisations_eV": 1.64, "polarisation_of_plasmon_and_onset": "across c", "lowest_plasmon_eV": 9.37, "interband_onset_eV": null, "reflectance_percent": {"450 nm": 23, "550 nm": 23, "633 nm": 34, "650 nm": 39}, "permittivity_at_633_nm": {"ε1": -1.1, "ε2": 4.4}, "dip_in_reflectance": {"wavelength_nm": 400, "reflectance_percent": 20}, "interband_ε2": {"0.5 eV": 24, "0.75 eV": 20, "1 eV": 15, "1.25 eV": 11, "1.5 eV": 8.0, "2 eV": 4.2, "3 eV": 3.6, "5 eV": 3.0}, "plasmonic_quality_−ε1/ε2_at_633_nm": 0.24, "colour_CIELAB": {"L*": 57, "a*": 7, "b*": 3, "C*": 8}, "sunlight_absorbed_by_an_opaque_piece_percent": 59, "daylight_through_a_10_nm_film_percent": 67, "width_of_hyperbolic_range_eV": 0.0, "absorption_of_a_small_sphere_in_water_um2_per_um3": {"400 to 700 nm": 30, "700 to 1350 nm": 16}, "mean_interband_ε2_from_800_to_2500_nm": 15}, "structure": {"cell": {"a": 4.235, "c": 30.558}, "sites": [["Sr", "3a", 0, 0, 0], ["Ca", "6c", 0, 0, 0.2135], ["P", "3b", 0, 0, 0.5]], "relaxed_in": "r²SCAN+rVV10", "starting_structure": "a calculated one from the Alexandria database"}, "ground_state": {"method": "r²SCAN+rVV10", "program": "dft", "energy_above_hull_meV_per_atom": 114, "magnetic_order": "ferromagnetic", "kind_of_order_is_decided_in_this_method": false}, "notes_on_the_results": {"notes": ["The free electrons' plasma energy is 1.84 eV (1.9 across c and 1.6 along c). The plasmon is given for light polarised across c, where the crystal conducts best. That polarisation's ε₁ first rises through zero at 2.03 eV, but with an ε₂ of 2.4 that is too damped to count as a plasmon. With such a loss a zero counts only if its width is under a fifth of its energy, and this one's width is 0.60 eV. The lowest zero that is sharp, or has little loss, is the plasmon at 9.37 eV. By axis, the lowest plasmons are: none under 8 eV (a zero at 2.03 eV is too damped) across c and 6.90 eV (a zero at 0.55 eV is too damped) along c.", "Up to 8 eV, the mean ε₂ of the transitions between bands has local peaks of 4.9 at 4.0 eV and 4.4 at 6.5 eV. For light polarised across c, the ε₂ of the transitions between bands is already over 1 at 0.3 eV, the lowest energy that is looked at, so no onset is given. A clear window, in which it stays under 1 just above the plasmon, is looked for only where the plasmon lies under 5 eV.", "At 633 nm, by axis, ε is −0.60 + 2.5i across c and −2.0 + 8.1i along c. Depending on the polarisation, it reflects 29% across c and 45% along c, a contrast of 16 points.", "Between 0.5 and 5 eV, a small sphere of it in water absorbs with its most prominent peak at 4.19 eV, where its cross-section for each volume is 69 μm² per μm³ and ε is −0.57 + 3.6i for the polarisation that absorbs most. The sphere's plasmon needs ε₁ near −3.5 and a small ε₂.", "From 0.56 eV to 1.70 eV, ε₁ is negative for one polarisation and positive for another, and that is the widest of several such stretches. But to count as hyperbolic it has to be larger in size than ε₂ in both, and no such range is 0.05 eV wide. Within that stretch it comes nearest at 1.23 eV, where ε is −9.1 + 11i across c and 10 + 12i along c.", "The remaining notes are on the crystal's structure and ground state.", "The magnetic order is undecided, since no order with opposed spins was tried. DFT often gives a metal weak moments that the real one lacks, so this one's may not be real."]}, "run_times": {"this_property": ["r²SCAN+rVV10 single point with independent-particle optics (4 atoms, 1,728 k-points, 76 bands, k·p interpolation between the k-points, spin-polarised): 62 s on 16 vCPUs (AMD EPYC)."]}}